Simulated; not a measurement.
{"property": "how strain changes a point defect's energies", "host": "B2 RuAl", "formula": "RuAl", "defect": "Hf on a site of Ru", "symbol": "Hf_Ru", "method": "Plane-wave PAW DFT, in a supercell of 128 sites with 6×6×6 k-points, Methfessel–Paxton smearing of 0.2 eV and the defect's own symmetry, at 0 K and without vibrations, dispersion or spin–orbit coupling. It started on that site and was rattled and relaxed, and no other site was searched. PBEsol relaxed the atoms to 0.005 eV/Å without strain, and to 0.01 at each strain of the series. r²SCAN and RPBE each moved the atoms again, without strain. Each method has its own lattice and elastic constants, and its cutoff's middle is 390 eV in PBEsol, 450 eV in r²SCAN and 390 eV in RPBE. Each relaxed cell was searched for lower electronic states of that symmetry. A strained one starts from the unstrained structure and magnetic order, so another form may come lower under strain. Dipoles come from the stress less the perfect supercell's, averaged over the defect's own symmetry.", "known_error": "On about 4×4×4 k-points the main method (PBEsol, or RPBE in Fe, Co and Ni) missed 63 measured volumes of solutes and vacancies in elemental metals by just over 25% of their mean size on average, with every clear sign right, which narrowly fails a mark that was set beforehand. It was worst in iron and for both vacancies that were checked, whose contractions came out about twice the measured ones. No compound was checked. The series' departures from straight lines depend on the k-mesh, and are unsure.", "definitions": "Strain and stress are positive in tension. The conventional cell's a lies along x and its b in the plane of x and y, and tensors are listed as xx, yy, zz, yz, xz and xy. The elastic dipole is minus the formation energy's slope in the strain, with the atoms' chemical potentials fixed. The relaxation volume is that energy's slope in the pressure, where 1 Å³ is 6.24 meV/GPa. It's the crystal's change of volume at a fixed number of sites. An atom's listed neighbours are only its nearest, and may leave out bonds that are over about a tenth longer. Under biaxial strain the crystal is a film on the named plane with a free face, and under uniaxial stress a bar along the named direction with free sides, both by linear elasticity.", "notes": [], "host_crystal": {"space_group": "Pm-3m", "a_b_c_Å": {"PBEsol": [2.976, 2.976, 2.976], "r²SCAN": [2.983, 2.983, 2.983], "RPBE": [3.021, 3.021, 3.021]}, "volume_per_atom_Å3": {"PBEsol": 13.18, "r²SCAN": 13.27, "RPBE": 13.79}, "bulk_modulus_GPa": {"PBEsol": 219, "r²SCAN": 221, "RPBE": 194}, "elastic_constants_in_PBEsol_GPa": {"C11": 337, "C12": 160, "C44": 136}}, "structure_in_PBEsol": {"point_group_within_0.04_Å": "m-3m", "in_words": "One Hf has 8 Al at 2.77 Å and 6 Ru at 2.85 Å, and lies on a site of Ru, which in the perfect crystal has 8 neighbours at a mean 2.58 Å.", "nearest_atoms_Å": ["Hf 0.00 0.00 0.00", "Al 1.60 1.60 1.60", "Al -1.60 1.60 1.60", "Al 1.60 1.60 -1.60", "Al -1.60 1.60 -1.60", "Al -1.60 -1.60 1.60", "Al 1.60 -1.60 1.60", "Al -1.60 -1.60 -1.60", "Al 1.60 -1.60 -1.60", "Ru 0.00 0.00 2.85", "Ru 2.85 0.00 0.00", "Ru -2.85 0.00 0.00", "Ru 0.00 0.00 -2.85", "Ru 0.00 2.85 0.00", "Ru 0.00 -2.85 0.00"]}, "Bader_charges_and_volumes_in_PBEsol": "Hf +1.09 e and 13.9 Å³; the perfect host's Al +1.95 e and 5.3 Å³; the perfect host's Ru -1.95 e and 21.1 Å³", "elastic_dipole_eV": {"PBEsol": [12.9, 12.9, 12.9, 0.0, 0.0, 0.0], "r²SCAN": [13.4, 13.4, 13.4, 0.0, 0.0, 0.0], "RPBE": [12.4, 12.4, 12.4, 0.0, 0.0, 0.0]}, "relaxation_volume_Å3": {"PBEsol": 9.4, "r²SCAN": 9.8, "RPBE": 10.2}, "slopes_of_the_formation_energy": {"meV_per_%_of_biaxial_strain": {"(0 0 1)": {"PBEsol": -135, "r²SCAN": -145, "RPBE": -131}}, "meV_per_%_of_strain_under_uniaxial_stress": {"[1 0 0]": {"PBEsol": -46, "r²SCAN": -50, "RPBE": -45}}}, "agreement_of_the_methods": "Each of the defect's volumes and slopes has 3 methods. Of the 3 that aren't close to zero, they agree on every sign, and their range is a median 9% of the largest size.", "series_in_PBEsol": {"hydrostatic_pressure": {"volume_change_%": [-1.5, 0.0, 1.5], "pressure_GPa": [3.41, 0.0, -3.17], "defect": {"change_in_formation_energy_meV": [195, 0, -192], "mean_distance_from_Hf_to_its_8_nearest_Al_Å": [2.758, 2.775, 2.792]}}, "biaxial_strain_on_(0 0 1)": {"strain_%": [-2.0, -1.0, 0.0, 1.0, 2.0], "stress_GPa": [-7.35, -3.56, 0.0, 3.35, 6.53], "volume_change_per_unit_strain": 1.05, "defect": {"change_in_formation_energy_meV": [265, 134, 0, -136, -271], "mean_distance_from_Hf_to_its_8_nearest_Al_Å": [2.75, 2.763, 2.775, 2.787, 2.799]}}, "uniaxial_stress_along_[1 0 0]": {"strain_%": [-1.0, 0.0, 1.0], "stress_GPa": [-2.4, 0.0, 2.28], "volume_change_per_unit_strain": 0.36, "defect": {"change_in_formation_energy_meV": [45, 0, -47], "mean_distance_from_Hf_to_its_8_nearest_Al_Å": [2.771, 2.775, 2.779]}}}, "run_times": ["PBEsol relaxation, in the DFT code (128 atoms): 39 s on 32 vCPUs (Intel Xeon).", "PBEsol relaxation and search for lower states of the perfect supercell, in the DFT code (128 atoms): 69 s on 32 vCPUs (AMD EPYC).", "PBEsol relaxation and search for lower states, in the DFT code (128 atoms): 319 s on 32 vCPUs (AMD EPYC).", "PBEsol relaxations and searches for lower states under strain of the perfect supercell, in the DFT code, 3 runs (128 atoms): 167 to 805 s each on 32 vCPUs (AMD EPYC).", "PBEsol relaxations and searches for lower states under strain, in the DFT code, 3 runs (128 atoms): 570 to 3,763 s each on 32 vCPUs (AMD EPYC, Intel Xeon).", "r²SCAN relaxation and search for lower states of the perfect supercell, in the DFT code (128 atoms): 114 s on 32 vCPUs (AMD EPYC).", "r²SCAN relaxation and search for lower states, in the DFT code (128 atoms): 1,577 s on 32 vCPUs (Intel Xeon).", "RPBE relaxation and search for lower states of the perfect supercell, in the DFT code (128 atoms): 80 s on 32 vCPUs (AMD EPYC).", "RPBE relaxation and search for lower states, in the DFT code (128 atoms): 421 s on 32 vCPUs (Intel Xeon)."]}